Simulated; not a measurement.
{"formula": "RaPb2As2", "space_group": "R-3m", "property": "one free layer's structure and bands, and the energy to peel it off the crystal", "method": {"name": "r²SCAN+rVV10, with HSE06 for the gap that is marked so", "program": "dft", "known_error": "In our tests its exfoliation energies lay within the wide scatter of measurements for three crystals and 35% under the one measurement for a fourth, the gaps of 11 monolayers were on average a fifth narrower than tunnelling spectra give on a substrate (which itself narrows them), and the ionisation energies of three dichalcogenides were within 0.15 eV of the usual values on a substrate, so that with the narrow gaps their affinities came out 0.4 to 0.6 eV too large, while wide-gap BN's ionisation energy was 1.5 eV too small. Those tests were all without HSE06."}, "notes": ["Energies are for each Å² that the layer has in the crystal.", "The layer's other figures leave out spin–orbit coupling.", "The layer was relaxed with about 14 Å of vacuum between its images, keeping its symmetry, and wasn't tested for distortions or unstable vibrations. Its cell is converged to about 0.3% by its stress, with any steps made between relaxations in fixed cells.", "The space group and the ground state are the bulk crystal's, as are the sizes of the errors in the later notes, though their warnings about the method hold for the layer too.", "The remaining notes are on the crystal's structure and ground state.", "Nearly all the compounds of Ra from which the hull is built are copies of like elements' compounds, so a missing competing phase is likelier than usual.", "The ground state's two gaps alone don't show whether spin–orbit coupling has inverted the bands.", "Without spin–orbit coupling, the gap in r²SCAN+rVV10 of a compound of Pb, Bi or Po can be far wider than the real one, as it is in PbTe and Bi₂Te₃."], "caution": "Some of these results are doubtful; see the notes after them.", "values": {"exfoliation_energy_meV_per_Å2": 29.9, "exfoliation_energy_meV_per_atom": 101, "layer_band_gap_eV": 0.84, "layer_gap_is_direct": true, "layer_valence_top_at": "Γ", "layer_conduction_bottom_at": "Γ", "layer_band_gap_hse06_eV": 1.02, "layer_band_gap_with_spin_orbit_eV": 0.6, "layer_ionisation_energy_eV": 3.98, "layer_electron_affinity_eV": 3.13, "layer_magnetic_order": "none", "layer_thickness_between_outermost_nuclei_Å": 7.25, "layer_strain_when_freed_percent": -1.5, "layer_spacing_in_the_crystal_Å": 9.71, "shortest_contact_between_layers_Å": 3.63}, "structure": {"free_layer": {"layer_group_in_its_standard_setting": "p-3m1", "cell": {"a": 4.341, "b": 4.341, "gamma": 120.0}, "columns": ["element", "x", "y", "height_Å"], "atoms": [["Ra", 0.0, 0.0, 0.0], ["Pb", 0.3333, 0.6667, -3.625], ["Pb", 0.6667, 0.3333, 3.625], ["As", 0.6667, 0.3333, -2.207], ["As", 0.3333, 0.6667, 2.207]], "relaxed_in": "r²SCAN+rVV10"}, "bulk_crystal": {"cell": {"a": 4.408, "c": 29.117}, "sites": [["Ra", "3a", 0, 0, 0], ["Pb", "6c", 0, 0, 0.2111], ["As", "6c", 0, 0, 0.4083]], "relaxed_in": "r²SCAN+rVV10", "starting_structure": "a guess, made by putting other elements into another crystal's structure, with its cell estimated from like compounds, by learned potentials and a fit to DFT's volumes"}}, "ground_state": {"method": "r²SCAN+rVV10", "program": "dft", "energy_above_hull_meV_per_atom": 0, "magnetic_order": "none"}, "notes_on_the_results": {"notes": ["Where the edges lie is less sure than the gap, since other valleys may come close.", "In HSE06, by the DFT code, at the same positions and without spin–orbit coupling, the layer's gap is 1.02 eV, direct or nearly so. The crystal's gap in HSE06 is 0.19 eV.", "In the DFT code's r²SCAN+rVV10, the layer's gap is 0.60 eV with spin–orbit coupling and 0.84 eV without. The gaps alone don't show whether it has inverted the bands.", "The shortest contact between the crystal's layers is Pb–Pb, which may be partly a chemical bond, unlike those in the van der Waals crystals of our tests."]}, "run_times": {"this_property": ["r²SCAN+rVV10 single point, 8 runs (5 atoms): from 25 s (49 k-points, cell with vacuum) to 2.2 min (1,183 k-points) on 4 vCPUs (Intel Xeon), summing to 8.8 min.", "r²SCAN+rVV10 single point (5 atoms, 1,183 k-points): 28 s on 16 vCPUs (AMD EPYC).", "r²SCAN+rVV10 relaxation in a fixed cell, 3 runs (5 atoms, 169 k-points, cell with vacuum): from 20 s (3 steps) to 27 s (4 steps) on 16 vCPUs (AMD EPYC), summing to 67 s.", "r²SCAN+rVV10 single point with band energies, 4 runs (5 atoms, 49 k-points, cell with vacuum): from 23 s (bands at 8 k-points) to 42 s (bands at 71 k-points) on 4 vCPUs (Intel Xeon), summing to 2.2 min.", "HSE06 single point (5 atoms, 72 k-points, cell with vacuum): 27 s on 16 vCPUs (Intel Xeon).", "HSE06 single point with band energies, 3 runs (5 atoms, 100 k-points, bands at 3 k-points): 14 to 15 s each on 16 vCPUs (AMD EPYC), summing to 43 s.", "r²SCAN+rVV10+SOC single point with band energies, 2 runs (5 atoms, 36 k-points, cell with vacuum): 17 s (bands at 8 k-points) and 77 s (with a search for the band edges over many further k-points) on 16 vCPUs (AMD EPYC).", "Together these used 1.9 vCPU-hours."]}}